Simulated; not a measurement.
{"formula": "NbCo4Ru", "space_group": "F-43m", "property": "magnetocrystalline anisotropy and orbital moments", "method": {"name": "r²SCAN with spin–orbit coupling, by second variation with a local stand-in for r²SCAN's exchange–correlation kernel in the spins' response", "program": "dft", "known_error": "We haven't tested its orbital moments against measurements."}, "notes": ["Orbital moments are means over a site's atoms, within atomic spheres, in second variation, and positive where parallel to the atom's spin.", "The finest k-mesh has 512 points, with 53 empty bands and a smearing of 0.1 eV.", "The remaining notes are on the crystal's structure and ground state.", "r²SCAN puts the magnetic metals Cr, Fe and Co too low in energy beside many of their compounds, so one that has been made can seem unstable, most of all where that element is among its competing phases.", "r²SCAN can give a metal moments that are too large, or that the real one lacks, and can choose the wrong order."], "caution": "The crystal's structure or ground state is in some doubt; see the notes after the results.", "structure": {"cell": {"a": 6.664}, "sites": [["Nb", "4a", 0, 0, 0], ["Co", "16e", 0.625, 0.625, 0.625], ["Ru", "4c", 0.25, 0.25, 0.25]], "relaxed_in": "r²SCAN", "starting_structure": "a calculated one from the Alexandria database"}, "values": {"anisotropy_constant_MJ_per_m3": null, "spin_magnetisation_T": 1.18, "orbital_moments_μB": {"spins along a": {"Nb": -0.01, "Co": 0.065, "Ru": 0.029}}}, "ground_state": {"method": "r²SCAN", "program": "dft", "energy_above_hull_meV_per_atom": 13, "magnetic_order": "ferromagnetic"}, "repeats": [{"of": "magnetocrystalline anisotropy", "report": ["Where the record gives no value, any figure that this repeat has for it isn't a value either.", "The crystal and its order are cubic, so there is no anisotropy of second order to repeat."]}], "notes_on_the_results": {"notes": ["Spin–orbit coupling is added to the collinear state by second variation. In r²SCAN the spin moments within atomic spheres are Nb −0.40, Co 1.89, Ru 0.99 μB.", "The crystal and its order are cubic, so to second order in the coupling no direction is favoured. The fourth-order constant that is left isn't calculated. In a metal it is usually some hundredths of a MJ/m³, but can be much more where an atom has a large orbital moment.", "The remaining notes are on the crystal's structure and ground state.", "The ground state leaves out spin–orbit coupling, which is strong on Ru, and can change or remove the moments, and with them the order and any gap."]}, "run_times": {"this_property": ["r²SCAN single point with force-theorem magnetic anisotropy (6 atoms, 8×8×8 k-mesh, spin-polarised): 48 s on 4 vCPUs (AMD EPYC)."]}}